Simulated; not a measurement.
{"material": "ZrAu3", "structure_type": "space group Pmmn", "space_group": "Pmmn (59)", "method": "Plane-wave PAW DFT, on a perfect, fully ordered crystal. r²SCAN, PBEsol and RPBE each relaxed it at 0 K within its space group, and searched its primitive cell for a lower electronic or magnetic state. Each keeps its own lattice. The main method is r²SCAN, whose lattice and moments any further method takes, with no such search. Spin–orbit coupling is left out unless it's named. Each film or square line is a flawless single crystal at 295 K, with the bulk's bands, and with walls that are assumed to scatter every electron diffusely. Grain boundaries, liners, surface states and confinement are left out, so the narrowest widths only show that model's limit. It's solved in the relaxation-time approximation, in which each state takes the transport time of the nearest patch of the Fermi surface in the bulk's full Boltzmann solution for scattering by phonons. A mean is over 192 evenly spread orientations, as for long grains in series.", "lab_check": "This model passed its lab check on elemental metals' films. With diffuse faces the main method differed from 16 measured rises in resistivity of thin single-crystal films, of 6 elemental metals and nearly all from one laboratory, by 39% on average (12 too low), where our limit for passing is 50%, and gave about half of the one magnet's. It differed from 12 less certain values by a factor of 1.5 on average. An earlier study of this model missed a stricter limit on more films. Lines are unchecked. No compound has a firm check.", "conventional_cell_by_method": {"r²SCAN": {"a_A": 4.8404, "b_A": 6.1386, "c_A": 4.917}, "PBEsol": {"a_A": 4.7974, "b_A": 6.0591, "c_A": 4.8917}, "RPBE": {"a_A": 4.9065, "b_A": 6.227, "c_A": 4.9928}}, "primitive_cell_in_r²SCAN": {"vectors_A": [[4.8404, 0.0, 0.0], [0.0, 6.1386, 0.0], [0.0, 0.0, 4.917]], "fractional_sites": [["Zr", 0.0, 0.0, 0.1613], ["Zr", 0.5, 0.5, 0.8387], ["Au", 0.0, 0.5, 0.1605], ["Au", 0.5, 0.0, 0.8395], ["Au", 0.0, 0.2535, 0.6651], ["Au", 0.0, 0.7465, 0.6651], ["Au", 0.5, 0.7535, 0.3349], ["Au", 0.5, 0.2465, 0.3349]]}, "largest_difference_from_a_fuller_solution_on_the_Cartesian_axes_at_5_to_20_nm_percent": {"r²SCAN": 0.8, "PBEsol": 1.1, "RPBE": 0.8, "r²SCAN with spin–orbit coupling": 0.8}, "widths_nm": [2, 3, 4, 5, 7, 10, 15, 20, 30, 50], "mean_resistivity_uohm_cm": {"r²SCAN": {"bulk": 31.6, "film": [69.4, 57.5, 51.2, 47.3, 42.7, 39.2, 36.5, 35.2, 33.9, 32.9], "line": [111.0, 84.2, 70.8, 62.8, 53.5, 46.6, 41.3, 38.7, 36.2, 34.3]}, "PBEsol": {"bulk": 28.4, "film": [66.4, 54.5, 48.2, 44.3, 39.7, 36.2, 33.4, 32.1, 30.8, 29.8], "line": [108.0, 81.8, 68.3, 60.1, 50.8, 43.7, 38.3, 35.7, 33.1, 31.1]}, "RPBE": {"bulk": 34.4, "film": [73.3, 61.0, 54.5, 50.5, 45.8, 42.2, 39.4, 38.0, 36.8, 35.8], "line": [115.0, 88.3, 74.6, 66.3, 56.8, 49.7, 44.3, 41.7, 39.1, 37.1]}, "r²SCAN with spin–orbit coupling": {"bulk": 38.3, "film": [79.7, 66.5, 59.6, 55.3, 50.3, 46.5, 43.6, 42.2, 40.8, 39.8], "line": [124.0, 95.1, 80.7, 71.9, 61.9, 54.4, 48.7, 46.0, 43.3, 41.2]}}, "least_and_most_of_the_orientations_tried_in_r²SCAN_uohm_cm": {"film": {"5 nm": [26.0, 64.1], "10 nm": [22.9, 52.9], "20 nm": [21.4, 47.3]}, "line": {"5 nm": [36.5, 83.7], "10 nm": [28.0, 60.4], "20 nm": [23.8, 50.9]}}, "by_top_face_in_r²SCAN_uohm_cm": {"(001), with the current along [100]": {"film": {"5 nm": 41.9, "10 nm": 37.1, "20 nm": 34.7}, "line": {"5 nm": 71.8, "10 nm": 50.8, "20 nm": 40.8}}, "(001), with the current at right angles to [100]": {"film": {"5 nm": 26.0, "10 nm": 22.9, "20 nm": 21.4}, "line": {"5 nm": 36.5, "10 nm": 28.0, "20 nm": 23.8}}, "(100), with the current along [001]": {"film": {"5 nm": 58.5, "10 nm": 50.4, "20 nm": 46.3}, "line": {"5 nm": 78.3, "10 nm": 60.1, "20 nm": 50.9}}, "(100), with the current at right angles to [001]": {"film": {"5 nm": 30.2, "10 nm": 25.1, "20 nm": 22.4}, "line": {"5 nm": 36.6, "10 nm": 28.1, "20 nm": 23.8}}, "(010), with the current along [100]": {"film": {"5 nm": 62.1, "10 nm": 46.1, "20 nm": 38.5}, "line": {"5 nm": 71.9, "10 nm": 50.8, "20 nm": 40.9}}, "(010), with the current at right angles to [100]": {"film": {"5 nm": 64.1, "10 nm": 52.9, "20 nm": 47.3}, "line": {"5 nm": 78.3, "10 nm": 60.1, "20 nm": 50.9}}, "(110), with the current along [001]": {"film": {"5 nm": 60.0, "10 nm": 51.1, "20 nm": 46.6}, "line": {"5 nm": 78.2, "10 nm": 59.9, "20 nm": 50.8}}, "(110), with the current at right angles to [001]": {"film": {"5 nm": 34.6, "10 nm": 29.5, "20 nm": 27.0}, "line": {"5 nm": 42.0, "10 nm": 33.1, "20 nm": 28.8}}, "(101), with the current along [010]": {"film": {"5 nm": 29.1, "10 nm": 24.4, "20 nm": 22.1}, "line": {"5 nm": 36.8, "10 nm": 28.3, "20 nm": 24.0}}, "(101), with the current at right angles to [010]": {"film": {"5 nm": 58.7, "10 nm": 47.6, "20 nm": 42.2}, "line": {"5 nm": 83.7, "10 nm": 59.3, "20 nm": 47.6}}, "(011), with the current along [100]": {"film": {"5 nm": 51.7, "10 nm": 41.4, "20 nm": 36.5}, "line": {"5 nm": 73.1, "10 nm": 51.7, "20 nm": 41.4}}, "(011), with the current at right angles to [100]": {"film": {"5 nm": 44.6, "10 nm": 36.4, "20 nm": 32.4}, "line": {"5 nm": 56.6, "10 nm": 42.4, "20 nm": 35.3}}, "(111), with the current along [10-1]": {"film": {"5 nm": 58.2, "10 nm": 47.6, "20 nm": 42.2}, "line": {"5 nm": 83.4, "10 nm": 59.1, "20 nm": 47.5}}, "(111), with the current at right angles to [10-1]": {"film": {"5 nm": 34.0, "10 nm": 29.0, "20 nm": 26.4}, "line": {"5 nm": 45.6, "10 nm": 34.5, "20 nm": 29.1}}}, "mean_resistivity_of_a_10_nm_line": {"range_across_methods_as_percent_of_their_mean": 22.0, "over_copper's_in_the_same_functional": {"r²SCAN": 5.74, "PBEsol": 5.45, "RPBE": 5.73, "r²SCAN with spin–orbit coupling": 6.7}}, "mean_resistivity_of_a_5_nm_line": {"range_across_methods_as_percent_of_their_mean": 18.0, "over_copper's_in_the_same_functional": {"r²SCAN": 4.33, "PBEsol": 4.19, "RPBE": 4.3, "r²SCAN with spin–orbit coupling": 4.96}}, "run_times": ["r²SCAN relaxation of the crystal, with a search for lower electronic states, in the DFT code (8 atoms): 241 s on 32 vCPUs (Intel Xeon).", "PBEsol relaxation of the crystal, with a search for lower electronic states, in the DFT code (8 atoms): 230 s on 32 vCPUs (Intel Xeon).", "RPBE relaxation of the crystal, with a search for lower electronic states, in the DFT code (8 atoms): 71 s on 32 vCPUs (AMD EPYC).", "r²SCAN phonons and phonon-limited resistivity, in the DFT code (8 atoms): 1,549 s on 32 vCPUs (AMD EPYC).", "PBEsol phonons and phonon-limited resistivity, in the DFT code (8 atoms): 797 s on 32 vCPUs (AMD EPYC).", "RPBE phonons and phonon-limited resistivity, in the DFT code (8 atoms): 90 s on one H100.", "r²SCAN with spin–orbit coupling phonons and phonon-limited resistivity, in the DFT code (8 atoms): 460 s on one H100."]}